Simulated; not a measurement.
{"formula": "AuSc4Se2S", "space_group": "P2/m", "property": "orbital make-up of the electronic states", "method": {"name": "r²SCAN, with Löwdin's projections of the states", "program": "our DFT code", "known_error": "In our tests on 61 crystals, our DFT code and VASP agreed within 0.05 eV on a centre and 1 point on a share nine times in ten, but another choice of orbitals often changes a share by 10 to 60% of itself, and typically moves a centre by 0.1 eV, or by 0.3 for an early metal's d and 0.7 for a metal's p."}, "notes": ["Our DFT code projects the states on free atoms' orbitals, made orthogonal by Löwdin's method, and our own script averages over energy, so counts and shares are approximate.", "A shell's centre is the mean energy of the middle 80% of its filled states, over all its element's atoms, and its marks are the means around their 10% and 90% points. Its count includes its share of the bonds, so a formally empty shell has one too.", "Energies are from the Fermi level, and states are counted down to −12 eV, or −17 for Sc 3d, Se 4p and S 3p. A shell may have gaps between its marks, so its centre is a mean and needn't be a level. Weight in a distant band can pull a mark far out, and the centre too.", "Densities of states are of both spins, and are converged to about 5%, except beside narrow peaks and in dips. Those at the Fermi level are averaged over about 0.1 eV, so beside a steep edge they take in its tail.", "The rest of the states lies in shells that aren't named, such as most elements' outer s, or in no orbital, as between the atoms. Most metals' empty p shells aren't projected on, so their neighbours' counts and shares take in part of that weight.", "The d shell of Sc is wide enough to take in part of the neighbours' states, so its weight in the filled states and at the Fermi level can be too high.", "These states are calculated without spin–orbit coupling, which would split Au 5d and Se 4p."], "structure": {"cell": {"a": 6.685, "b": 3.762, "c": 6.767, "beta": 108.55}, "sites": [["Au", "1a", 0, 0, 0], ["Sc", "2m", 0.2364, 0, 0.741], ["Sc", "2n", 0.2421, 0.5, 0.2522], ["Se", "1e", 0.5, 0.5, 0], ["Se", "1g", 0.5, 0, 0.5], ["S", "1f", 0, 0.5, 0.5]], "relaxed_in": "r²SCAN", "starting_structure": "a calculated one from the Alexandria database"}, "values": {"filled_shells": {"Au 5d": {"electrons_per_atom": 9.5, "centre_eV": -5.5, "lower_mark_eV": -6.0, "upper_mark_eV": -4.6}, "Sc 3d": {"electrons_per_atom": 1.9, "centre_eV": -2.79, "lower_mark_eV": -7.6, "upper_mark_eV": -0.2}, "Se 4p": {"electrons_per_atom": 4.8, "centre_eV": -4.79, "lower_mark_eV": -6.4, "upper_mark_eV": -3.7}, "S 3p": {"electrons_per_atom": 4.8, "centre_eV": -5.22, "lower_mark_eV": -6.5, "upper_mark_eV": -4.1}}, "states_at_the_fermi_level_per_eV_per_atom": 0.58, "mean_states_per_eV_per_atom_in_ranges_from_the_fermi_level": {"−1.5 to 0 eV": 0.42, "−0.3 to 0 eV": 0.57, "0 to 0.3 eV": 0.5, "0 to 1.5 eV": 0.72}, "shares_at_the_fermi_level_percent": {"Sc 3d": 79, "Se 4p": 4, "Au 5d": 1, "S 3p": 1, "the rest": 15}, "states_at_the_fermi_level_per_eV_per_atom_of_its_element": {"Au 5d": 0.068, "Sc 3d": 0.92, "Se 4p": 0.089, "S 3p": 0.042}}, "ground_state": {"method": "r²SCAN", "program": "our DFT code", "energy_above_hull_meV_per_atom": 77, "magnetic_order": "none"}, "notes_on_the_results": {"notes": ["Within 1.5 eV of the Fermi level the density of states, per eV and atom and averaged over about 0.1 eV, is highest (1.43) at the upper end of that range. Within 1.5 eV of the Fermi level it is lowest (0.013) at the lower end of that range."]}, "run_times": {"this_property": ["Our DFT code, r²SCAN single point with density of states (8 atoms, 360 k-points, 1,980-point k-mesh for the density of states): 24 s on 16 vCPUs (AMD EPYC)."]}}